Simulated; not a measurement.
{"formula": "Ca(AsF6)F", "space_group": "P-1", "property": "band gap", "method": {"name": "HSE06, without phonons or spin–orbit coupling, but for the values that name the coupling", "program": "dft"}, "notes": ["Coordinates of k are in the reciprocal axes of the conventional cell."], "structure": {"cell": {"a": 4.507, "b": 7.399, "c": 7.159, "alpha": 75.01, "beta": 85.72, "gamma": 78.1}, "sites": [["Ca", "2i", 0.2203, 0.1572, 0.3344], ["As", "2i", 0.3224, 0.3141, 0.8113], ["F", "2i", 0.057, 0.1927, 0.9435], ["F", "2i", 0.0772, 0.5324, 0.8036], ["F", "2i", 0.1729, 0.3059, 0.5955], ["F", "2i", 0.2663, 0.9025, 0.593], ["F", "2i", 0.4119, 0.5635, 0.3111], ["F", "2i", 0.4314, 0.9023, 0.1898], ["F", "2i", 0.4622, 0.3114, 0.0337]], "relaxed_in": "r²SCAN", "starting_structure": "a guess, made by putting other elements into another crystal's structure, and relaxing or resizing it with learned potentials"}, "values": {"band_gap_eV": 7.39, "gap_type": "direct", "valence_top_at": "Γ", "conduction_bottom_at": "Γ", "least_direct_gap_eV": 7.39, "band_gap_with_spin_orbit_eV": 7.39}, "ground_state": {"method": "r²SCAN", "program": "dft", "energy_above_hull_meV_per_atom": 4, "band_gap_eV": 5.87, "magnetic_order": "none"}, "notes_on_the_results": {"notes": ["The valence bands are as high at the zone-boundary point k = (0, 0.5, 0.5), to within 0.01 eV.", "Spin–orbit coupling doesn't change the gap in r²SCAN on this structure, and so is taken not to change HSE06's."], "on_the_method": {"known_error": "In our tests on 19 halides to which it gave over 6 eV, HSE06 was 2 eV narrower than the measured gap on average."}}, "run_times": {"this_property": ["HSE06 single point with band energies (18 atoms, 24 k-points, bands at 5 k-points): 24 s on 16 vCPUs (AMD EPYC).", "r²SCAN+SOC single point with band energies (18 atoms, 45 k-points, with a search for the band edges over many further k-points): 17 s on 16 vCPUs (AMD EPYC).", "Together these used 11 vCPU-minutes.", "Of these, the runs added for a study of the band edges with spin–orbit coupling (methods run: r²SCAN+SOC) used 4.5 vCPU-minutes.", "A calculation may also rest on runs that weren't added for it."]}}